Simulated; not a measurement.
{"formula": "SrLa2Se4", "space_group": "I-42d", "property": "band gap under pressure", "method": {"name": "r²SCAN+rVV10, from cells of slightly less and more volume with the shape and atoms relaxed, at 0 K", "program": "dft", "known_error": "In our tests of r²SCAN on nine mostly stiff crystals without moments, the gap's dE/d ln V was on average 1.0 eV from the measured one and its dE/dP 7 meV per GPa, though a soft crystal's error per GPa can be many times that."}, "notes": ["The remaining notes are on the crystal's structure and ground state.", "The gap in r²SCAN+rVV10 is typically 20 to 30% too narrow, by our tests."], "caution": "The crystal's structure or ground state is in some doubt; see the notes after the results.", "values": {"gap_slope_with_pressure_meV_per_GPa": -20.0, "gap_slope_with_log_volume_eV": 1.23, "least_direct_gap_slope_with_log_volume_eV": 1.23, "hydrostatic_bulk_modulus_GPa": 61.5}, "structure": {"cell": {"a": 9.128, "c": 9.099}, "sites": [["Sr", "4a", 0, 0, 0], ["La", "8d", 0.3712, 0.25, 0.125], ["Se", "16e", 0.0751, 0.1743, 0.3056]], "relaxed_in": "r²SCAN+rVV10", "starting_structure": "a calculated one from the Materials Project"}, "ground_state": {"method": "r²SCAN+rVV10", "program": "dft", "energy_above_hull_meV_per_atom": 0, "band_gap_eV": 2.25, "magnetic_order": "none"}, "notes_on_the_results": {"notes": ["With 2% less and more volume (steps of 0.02 in ln V), and the shape and atoms relaxed, the pressure changes by +1.29 and −1.17 GPa, which is a bulk modulus of 61.5 GPa. Each 1% of volume changes a by 0.34% and c by 0.32%.", "The r²SCAN+rVV10 gap changes by −25 meV when squeezed and by +24 meV when stretched, so dE/d ln V is 1.23 eV and dE/dP is −20.0 meV per GPa.", "The gap stays direct, so the least direct gap has nearly the same slope.", "The remaining notes are on the crystal's structure and ground state.", "Learned potentials relaxed some other structures of this formula and put them higher, and DFT didn't calculate them, so one may still be lower."]}, "run_times": {"this_property": ["r²SCAN+rVV10 relaxation in a fixed cell, 5 runs (14 atoms, 5×5×5 k-mesh): from 22 s to 34 s (both of those: 3 steps) on 16 vCPUs (AMD EPYC), summing to 2.2 min.", "r²SCAN+rVV10 single point with band energies, 3 runs (14 atoms, 3×3×3 k-mesh, bands at 13 k-points): 23 to 26 s each on 4 vCPUs (AMD EPYC), summing to 73 s.", "Together these used 41 vCPU-minutes."]}}